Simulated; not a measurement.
{"formula": "SrAg2CrF8", "space_group": "P2/m", "property": "magnetic ground state among collinear orders", "method": {"name": "r²SCAN+U (U = 1 eV on Cr)", "program": "dft", "known_error": "On oxides and halides with a U in our tests, it told rightly whether a magnet has a net moment or is an antiferromagnet in 158 of 184, missed measured ordered moments by 0.3 μB on average, and gave an order to 10 of 11 that really have none. Its competing phases and elements may have used any of our builds. Put on one zero, their energies agreed within 0.13 meV per atom in nine of ten, but about one magnetic run in fifty ended in another state."}, "notes": ["The moments are spins alone, and a site's is that within a sphere whose radius is about 0.4 of its atom's shortest bond.", "A label such as F1 counts that element's sites, in the structure's order.", "The polarisation is averaged over about 0.1 eV."], "caution": "Some of these results are doubtful; see the notes after them.", "structure": {"cell": {"a": 4.473, "b": 7.099, "c": 5.353, "beta": 96.65}, "sites": [["Ag", "2i", 0, 0.2603, 0], ["Sr", "1g", 0.5, 0, 0.5], ["Cr", "1h", 0.5, 0.5, 0.5], ["F", "2m", 0.0156, 0, 0.2425], ["F", "2n", 0.1297, 0.5, 0.2826], ["F", "4o", 0.3945, 0.2987, 0.7114]], "relaxed_in": "r²SCAN+U (U = 1 eV on Cr)", "starting_structure": "a calculated one from the Alexandria database"}, "values": {"magnetic_order": "ferrimagnetic", "kind_of_order_is_decided_in_this_method": false, "net_moment_μB_per_formula_unit": 2.0, "magnetisation_T": 0.14, "site_moments_μB": {"Ag": -0.3, "Cr": 2.35, "F1": -0.1, "F2": -0.05}, "spin_polarisation_at_fermi_level_percent": 100, "whole_band_gap_of_the_insulating_spin_eV": 3.98, "list_of_orders": [{"order": "parallel spins on Cr with Ag opposed", "energy_meV_per_magnetic_atom": -65}, {"order": "spins opposed in all of the Cr–Cr pairs at 4.50 Å, all at 5.35 Å and none at 7.07 Å", "energy_meV_per_magnetic_atom": -63}, {"order": "spins opposed in all of the Cr–Cr pairs at 4.50 Å, none at 5.35 Å and all at 7.07 Å", "energy_meV_per_magnetic_atom": -42}, {"order": "spins opposed in none of the Cr–Cr pairs at 4.50 Å, all at 5.35 Å and all at 7.07 Å", "energy_meV_per_magnetic_atom": -41}, {"order": "parallel spins", "energy_meV_per_magnetic_atom": 0}]}, "ground_state": {"method": "r²SCAN+U", "program": "dft", "energy_above_hull_meV_per_atom": 48}, "notes_on_the_results": {"notes": ["By their coarse meshes of k-points, the list's energies can be several meV off.", "The magnetic order is undecided, since the lowest states are too close to rank with confidence. One of them has opposed spins and no net moment, and the values are for another.", "This is the lowest state found from 23 collinear starts. The list's distances and energies, per Cr, are from rougher runs with fewer k-points, on the structure relaxed from parallel spins. With the two compared states relaxed and with the full k-points, the best other state whose large spins aren't parallel lies 2.7 meV per Cr higher. The list leaves out further states, from −39 up.", "The electrons with a U may settle in several states, and this is the lowest that a search found in this cell.", "It is a half-metal, with its gap in the minority spin.", "The crystal comes out as a metal with its U, which suits insulators: a U favours moments, and an order of charges or orbitals that would open a gap can be missed."]}}